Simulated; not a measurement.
{"formula": "TlPbSnBr5", "space_group": "C2/c", "property": "Bader charges", "method": {"name": "r²SCAN+rVV10, with Bader's analysis of the density", "program": "our DFT code", "known_error": "In our tests on over 100 crystals, our DFT code's and VASP's mean charges of an element differed by 0.01 e in the median, and by about 0.3 e at most, in perchlorates, where our DFT code's match a calculation with all the electrons."}, "notes": ["A Bader charge is not an oxidation state: in a salt it's usually smaller, and in an alloy it also counts how the atoms share the space.", "Our own script averages the atoms' charges, and gives any maximum of the density on a bond between two like atoms of a non-metal or metalloid to those atoms.", "The values leave out spin–orbit coupling.", "The remaining notes are on the crystal's structure and ground state.", "Without spin–orbit coupling, the gap in r²SCAN+rVV10 of a halide of Tl or Pb is typically about 10% too narrow.", "With spin–orbit coupling a gap in r²SCAN+rVV10 is usually too narrow, so it needn't be nearer the real one than the gap without."], "values": {"mean_charges_e": {"Tl": 0.72, "Pb": 1.2, "Sn": 1.16, "Br": -0.62}, "mean_basin_volumes_Å3": {"Tl": 33.8, "Pb": 25.8, "Sn": 25.2, "Br": 38.9}}, "structure": {"cell": {"a": 10.666, "b": 11.732, "c": 10.217, "beta": 112.62}, "sites": [["Tl", "4e", 0, 0.0839, 0.25], ["Pb", "4c", 0.25, 0.25, 0], ["Sn", "4e", 0, 0.5069, 0.25], ["Br", "4e", 0, 0.8116, 0.25], ["Br", "8f", 0.0137, 0.3398, 0.0691], ["Br", "8f", 0.2045, 0.0105, 0.0868]], "relaxed_in": "r²SCAN+rVV10", "starting_structure": "a calculated one from the Alexandria database"}, "ground_state": {"method": "r²SCAN+rVV10", "program": "our DFT code", "energy_above_hull_meV_per_atom": 86, "magnetic_order": "none"}, "notes_on_the_results": {"notes": ["The basins leave out 5% of the cell, where the density is under 0.001 electrons per bohr³."]}, "run_times": {"this_property": ["Our DFT code, r²SCAN+rVV10 single point with Bader charges (16 atoms, 96 k-points): 22 s on 16 vCPUs (Intel Xeon)."]}}